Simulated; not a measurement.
{"formula": "VIBr", "space_group": "P2_1/m", "property": "band gap", "method": {"name": "HSE06, without phonons or spin–orbit coupling, but for the values that name the coupling", "program": "dft", "known_error": "In our tests on 44 magnetic insulators of 3d metals, HSE06 missed the measured gap, mostly an edge of absorption, by 0.7 eV on average, and was usually too wide."}, "notes": ["Whether the gap is direct is judged in the zone of the magnetic cell, which is 4 times as large as the crystal's primitive cell and folds its bands.", "Excitations within a partly filled d shell can absorb light far below this gap.", "That is with the moments along c, and is only an estimate, since a magnet's band edges may be other states in the two methods.", "The remaining notes are on the crystal's structure and ground state.", "r²SCAN+U+rVV10 can choose the wrong magnetic order, or give one to a crystal that really has none."], "structure": {"cell": {"a": 6.787, "b": 3.964, "c": 6.571, "beta": 91.12}, "sites": [["V", "2e", 0.2367, 0.25, 0.0048], ["I", "2e", 0.5917, 0.25, 0.2459], ["Br", "2e", 0.9133, 0.25, 0.7726]], "relaxed_in": "r²SCAN+U+rVV10 (U = 1 eV on V)", "starting_structure": "a calculated one from the Alexandria database"}, "values": {"band_gap_eV": 3.85, "gap_type": "direct", "least_direct_gap_eV": 3.85, "band_gap_with_spin_orbit_eV": 3.83, "sizes_of_the_largest_moments_within_atomic_spheres_μB": {"V": 2.6}}, "ground_state": {"method": "r²SCAN+U+rVV10", "program": "dft", "energy_above_hull_meV_per_atom": 13, "band_gap_eV": 2.87, "band_gap_with_spin_orbit_eV": 2.86, "magnetic_order": "antiferromagnetic"}, "notes_on_the_results": {"notes": ["The gap with spin–orbit coupling is HSE06's, less the 0.02 eV that the coupling takes from the gap in r²SCAN+U+rVV10 on this structure."]}, "run_times": {"this_property": ["HSE06 single point with band energies (24 atoms, 18 k-points, bands at 10 k-points, spin-polarised): 97 s on 32 vCPUs (Intel Xeon)."]}}